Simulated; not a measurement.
{"formula": "SrO", "space_group": "Fm-3m", "property": "point defect", "of": {"defect": "Li on Sr's site"}, "method": {"name": "HSE06 supercell at one k-point, with the atoms held where r²SCAN left them after a search in PBEsol, and corrected for its size", "program": "VASP 6.6.1, with our DFT code for the band gap and the permittivities, and pydefect 0.10.1 for the correction", "known_error": "Only two deep acceptors' levels were checked, which were 0.06 and 0.13 eV deeper than measured; it binds localised holes less deeply than our study in r²SCAN, by up to 2 eV in the widest gaps."}, "notes": ["Charges from +1 to −1 were calculated, in a supercell of 54 atoms whose images lie 10.9 Å apart. There, at one mean-value k-point, away from Γ, VASP relaxed eight defect structures with PBEsol, and then, with r²SCAN, the best at each charge that the defect held. A relaxation stops, often at its first step in the second functional, once it is predicted to gain under 4 meV more in the first or 8 meV in the second, and that gain is counted. One that runs out of steps may have up to 50 meV left. The size correction (after Kumagai and Oba) uses a static permittivity of 17.0.", "The remaining notes are on the crystal's structure and ground state.", "The gap in r²SCAN is typically 20 to 30% too narrow, by our tests."], "caution": "Some of these results are doubtful; see the notes after them.", "values": {"host_band_gap_eV": 4.8, "stable_charges": null, "transition_levels": [{"charges": "+1/0", "above_valence_band_eV": null, "below_conduction_band_eV": null}, {"charges": "0/-1", "above_valence_band_eV": null, "below_conduction_band_eV": null}]}, "structure": {"cell": {"a": 5.16}, "sites": [["Sr", "4a", 0, 0, 0], ["O", "4b", 0.5, 0.5, 0.5]], "relaxed_in": "r²SCAN", "starting_structure": "a measured one from the Crystallography Open Database"}, "ground_state": {"method": "r²SCAN", "program": "our DFT code", "energy_above_hull_meV_per_atom": 0, "magnetic_order": "none"}, "notes_on_the_results": {"notes": ["VASP then ran HSE06 on three of the defect's structures and on the perfect cell, with the atoms held. Those are the states that were stable in r²SCAN or might become so, and the hybrid hasn't tested any other charge. The valence-band top is the perfect cell's highest level, moved by r²SCAN's step from its k-point to the true top, and the gap of 4.8 eV is HSE06's by our DFT code.", "As the Fermi level rises through the gap, the defect's charge seems to go from +1 to 0, then −1. (+1/0) isn't settled: at a charge of 0, the study in r²SCAN, with self-interaction taken out, traps its hole, and the hybrid binds it less than that study does, and by under 0.6 eV if at all, on a structure from that study. The charge of +1 may not be stable at all, since the state at a charge of 0 may lie lower. (0/−1) isn't settled: at a charge of 0, the study in r²SCAN, with self-interaction taken out, traps its hole, and the hybrid binds it less than that study does, and by under 0.6 eV if at all, on a structure from that study. Whatever that state's energy, the charges +1 and −1 cross 0.43 eV above the valence-band top and 4.36 eV below the conduction-band bottom, so the acceptor level is at least that deep.", "Counting from the valence-band top, the study from r²SCAN's energies, in the same gap, has (0/−1) at 0.96 eV. That study's energy at a charge of 0 isn't plain r²SCAN's, whose self-interaction tends to spread a carrier. The trapped hole's energy is taken from its orbital, as calculated in the same structure without that carrier.", "At a charge of −1, it has 4 O at 2.12 to 2.74 Å, where Sr had 6 O at 2.58 Å, and lies 0.6 Å off the site. At a charge of +1, it has 5 O at 1.97 to 2.75 Å, where Sr had 6 O at 2.58 Å, and lies 0.3 Å off the site, and 2 O atoms have moved 1.1 Å towards the defect's site.", "With self-interaction taken out, the study in r²SCAN traps a hole 0.96 eV from the valence-band top, at a charge of 0. Methods can differ by half an eV or more on such a carrier, even on one structure.", "These further numbers aren't settled. A state at a charge of 0 isn't counted, since a carrier is bound less than in r²SCAN with its self-interaction taken out. If it is counted, then by HSE06's own states, at +1, 0 and −1, (+1/0) lies 0.33 eV above the valence-band top, and (0/−1) lies 0.54 eV above the valence-band top.", "Places off the site weren't searched at a charge of −1, and so small an ion may lie lower at one. This Li has no valence electron left to give once the defect's charge is −1, so at +1 the further holes are on the host's atoms, some of which may have formed a new bond. Only the nearest neighbours are listed, so longer bonds may be left out.", "No starting structure put a second hole into the first one's distortion, so a state with two may lie lower than any here, which would deepen its level or add one.", "HSE06 often makes so wide a gap too narrow, by a few tenths of an eV or, in the widest, by over 2 eV, so levels may lie further from one edge or both than is given, and one just inside the true gap may be missed.", "The remaining notes are on the crystal's structure and ground state.", "Learned potentials relaxed some other structures of this formula and put them higher, and DFT didn't calculate them, so one may still be lower."]}, "run_times": {"this_property": ["Our DFT code, r²SCAN single point (2 atoms, 7×7×7 k-mesh): 2 s on 4 vCPUs (AMD EPYC).", "Our DFT code, HSE06 single point with band energies (2 atoms, 5×5×5 k-mesh, bands at 2 k-points): 4 s on 16 vCPUs (AMD EPYC).", "Our DFT code, r²SCAN single point with band energies (2 atoms, 8×8×8 k-mesh, bands at 4 k-points): 2 s on 4 vCPUs (AMD EPYC).", "Our DFT code, r²SCAN DFPT Γ-point phonons, permittivity and Born charges with their ground state (2 atoms, 7×7×7 k-mesh, 7×7×7 k-mesh for the density and further k-points of its own for the field's response): 7 s on 4 vCPUs (AMD EPYC).", "pydefect, finite-size charge corrections, 18 runs: 2 to 4 s each on 4 vCPUs, summing to 46 s.", "Its runs, timed or not, include those on the perfect crystal, and the semilocal search for the defect's structures."]}}